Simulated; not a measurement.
{"fragment": "SiClOCH3", "formula": "SiCH3OCl", "face": "HfSi(210)", "about": "Part of a network of reactions for the thermal atomic layer deposition of HfSi on itself. The slab was cut from the crystal at rev-vdW-DF2's lattice (a = 6.878, b = 3.778, c = 5.234 Å), and is 6.0 Å thick, with its lowest 42% of atoms held and Si outermost. In rev-vdW-DF2 it had the lowest surface energy of 39 endings of 9 low-index faces that aren't polar, each in its smallest cell, at chemical potentials midway between those of the film's equilibria with its two neighbouring solids. In rev-vdW-DF2's tests of this slab with Cl, CO and an adatom, a finer k-mesh than the energies' moved an energy of adsorption by up to 0.004 eV (0.2%), a wider cell (where the site was the same) by 0.009 eV (0.5%), and more held layers by 0.07 eV (4.1%), where the percentages are of those energies' mean size.", "method": "Plane-wave PAW DFT. rev-vdW-DF2 made the structures and vibrations, from starts that learned potentials proposed, and r²SCAN+rVV10, optB88-vdW and RPBE are single points on those structures. optB88-vdW is close kin to rev-vdW-DF2, so their agreement shows little, and RPBE has no dispersion, so it binds large fragments too weakly. A star marks what is adsorbed. Each fragment is alone in its cell on a clean face, where a film that grows is crowded and rough. Energies are electronic, with no zero-point energy unless they say so. The slab is Hf24Si24, with its lowest 20 atoms held, in a cell of 1.07 nm² by 22.5 Å, with a dipole correction. Its k-mesh is 2×2 shifted for structures and 3×3 for energies, which are extrapolated from a Gaussian smearing of 0.2 eV. Each energy had a search for lower electronic states. rev-vdW-DF2's also tested for a magnet, and the other methods have spin only where it found one. Free molecules and solids were relaxed in rev-vdW-DF2 too, in cells and meshes of their own, and each method has one cutoff for them and the slab. Atoms count as bonded within 1.22 times the sum of their covalent radii plus 0.1 Å, and hollows of different stacking aren't told apart. Wavenumbers are with the slab held still, so by the reduced mass the stretch of a bond to one of its atoms is too low, by up to about half where that atom is much the lighter.", "search": "The learned potential PET-MAD relaxed 112 starts, which were made by docking it at random sites. It then tried 64 changes to the lowest. Another learned potential relaxed 144 more starts. DFT relaxed 5 of the proposed structures.", "known_errors": ["Against 9 binding energies of H, O and small molecules on Ru, Rh and Ir, derived from measurements, the mean absolute error was 0.33 eV (29% of the mean size) in rev-vdW-DF2, 0.49 (43%) in r²SCAN+rVV10, 0.33 (29%) in optB88-vdW and 0.29 (25%) in RPBE. In rev-vdW-DF2, all of them were too strong. RPBE's error is mostly that of NH₃ and two alkanes, which it binds too weakly or not at all. In rev-vdW-DF2, 7 differences between them of over 0.2 eV (0.61 on average) were 25% off, and 100% had the right sign. So rev-vdW-DF2 missed our pass mark (0.2 eV and 25%, with differences under 50% off and 85% right in sign). Trends between faces are barely tested. No measured case had a halogen, a precursor or a large ligand, or was on Mo or a compound.", "A random 75 early fragments were searched again, about three times as hard and from another seed. In rev-vdW-DF2 that found a state over 0.1 eV lower (3% of a mean formation energy) in 6 of them, by at most 0.8 eV. The larger ones among them had had about 50 to 65 starts on PET-MAD, where later ones have 112."], "first_starts_that_became_something_else_on_PET-MAD": {"SiOCH3* + Cl*": 7}, "formation_energy_eV": {"reaction": "CH4(g) + H2O(g) + SiH4(g) + HCl(g) → SiClOCH3* + 4 H2(g)", "rev-vdW-DF2": -1.75, "r²SCAN+rVV10": -1.59, "optB88-vdW": -1.82, "RPBE": -0.33, "range": "1.49 eV, 109% of their mean size (0.23 eV without RPBE)", "signs": "agree"}, "in_rev-vdW-DF2": {"bonded": "O to 1 Hf; Si to 3 Hf and 1 Si; Cl to 1 Hf", "bonds_to_the_slab_Å": {"O5–Hf(s)": [2.31], "Si6–Hf(s)": [2.55, 3.09, 3.37], "Si6–Si(s)": [2.85], "Cl7–Hf(s)": [2.72]}, "own_bonds_Å": {"C1–H2": 1.1, "C1–H3": 1.1, "C1–H4": 1.1, "C1–O5": 1.45, "O5–Si6": 1.74, "Si6–Cl7": 2.3}, "bader_charge_e": -0.66, "bader_charges_e": {"C1": 0.45, "H2": 0.04, "H3": 0.04, "H4": 0.03, "O5": -1.37, "Si6": 0.88, "Cl7": -0.72}, "work_function_eV": {"clean": 4.4, "with_it": 3.99}, "d_band_centre_of_the_bonded_atoms_when_clean_eV": 1.4, "largest_move_of_a_slab_atom_Å": 0.18, "wavenumbers_cm-1": "69 83 101 113 129 133 175 198 222 276 361 563 993 1126 1154 1416 1432 1439 2935 3013 3036", "poses_and_their_eV_above_it_on_the_structures_mesh": [["O to 1 Hf; Si to 3 Hf and 1 Si; Cl to 1 Hf", 0.0], ["O to 1 Hf; Si to 2 Hf and 1 Si", 0.04], ["O to 1 Hf; Si to 2 Hf and 1 Si", 0.08], ["Si to 2 Hf and 1 Si; Cl to 1 Hf", 0.2]], "structure_Å": "C1 0.00 0.00 3.01; H2 0.39 -1.02 3.13; H3 -1.09 -0.04 2.88; H4 0.26 0.61 3.88; O5 0.61 0.57 1.83; Si6 0.76 2.26 1.43; Cl7 -1.18 3.20 2.23; Hf(s) 0.98 -0.30 -0.27; Si(s) -0.83 1.72 -0.88; Hf(s) 1.65 2.94 -0.86; Hf(s) -1.36 4.26 -0.26"}, "run_times": ["a search for a fragment's poses with the learned potential PET-MAD (55 atoms): 235 s on 16 vCPUs (Intel Xeon).", "relaxations with a learned potential, and not DFT (55 atoms): 14 s on one shared H100.", "rev-vdW-DF2 relaxation of a slab, 6 runs (48 to 55 atoms): 69 to 314 s each on 16 vCPUs (AMD EPYC, Intel Xeon).", "rev-vdW-DF2 single point on a slab, with a search for lower electronic states, 4 runs (48 to 55 atoms): 25 to 387 s each on 16 vCPUs (AMD EPYC, Intel Xeon).", "r²SCAN+rVV10 single point on a slab, with a search for lower electronic states, 2 runs (48 to 55 atoms): 90 to 220 s each on 16 vCPUs (AMD EPYC, Intel Xeon).", "optB88-vdW single point on a slab, with a search for lower electronic states, 2 runs (48 to 55 atoms): 50 to 51 s each on 16 vCPUs (AMD EPYC).", "RPBE single point on a slab, with a search for lower electronic states, 2 runs (48 to 55 atoms): 24 to 59 s each on 16 vCPUs (AMD EPYC, Intel Xeon).", "rev-vdW-DF2 force constants of an adsorbate by finite differences in the DFT code, 2 runs (55 atoms): 376 to 587 s each on 16 vCPUs (Intel Xeon)."]}